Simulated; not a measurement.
{"formula": "LiCoBO3", "space_group": "P-1", "property": "effective masses", "method": {"name": "r²SCAN+U without spin–orbit coupling or phonons, as the bare bands' conductivity masses, averaged over each edge's carriers at 300 K", "program": "Our DFT code and BoltzTraP2 26.3.1"}, "notes": ["A carrier's mass is the harmonic mean over directions.", "The distance to the next band is the least at one k-point, among the states within 0.1 eV of the edge.", "The moments are held in their order, which a real crystal may have lost at 300 K. Another order, even of nearly the same energy, can halve or double a heavy mass.", "Values are capped at 50 mₑ. A heavier mass is only rough, and the interpolation's noise can make it far too light.", "These masses can depend strongly on the U, and with the same U two codes differed by a quarter in one of our tests. Real carriers in such a crystal may hop as small polarons, which are left out.", "The remaining notes are on the crystal's structure and ground state.", "In our tests on oxides, the gap in r²SCAN with a U missed measured ones by 0.5 eV on average, and was about as often too wide as too narrow.", "r²SCAN+U can choose the wrong magnetic order, or give one to a crystal that really has none."], "caution": "Some of these results are doubtful; see the notes after them.", "structure": {"cell": {"a": 5.112, "b": 5.109, "c": 5.995, "alpha": 62.89, "beta": 64.57, "gamma": 60.06}, "sites": [["Li", "2i", 0.1244, 0.2622, 0.1752], ["Co", "2i", 0.2528, 0.1124, 0.7235], ["B", "2i", 0.42, 0.5781, 0.2384], ["O", "2i", 0.1758, 0.8634, 0.184], ["O", "2i", 0.2933, 0.4318, 0.7952], ["O", "2i", 0.3783, 0.295, 0.3189]], "relaxed_in": "r²SCAN+U (U = 2.3 eV on Co)", "starting_structure": "a calculated one from the Alexandria database"}, "values": {"electron_mass_mₑ": 17, "electron_masses_by_direction_mₑ": {"along b": 6.1, "at 10° from [1−11]": "over 50", "along [10−1]": "over 50"}, "electron_density_of_states_mass_mₑ": 21, "effective_density_of_conduction_states_at_300_K_per_cm3": 2.4e+21, "distance_to_the_next_conduction_band_of_its_spin_eV": 0.0, "hole_mass_mₑ": 22, "hole_masses_by_direction_mₑ": {"at 29° from the normal to the bc plane": 18, "at 21° from b": 21, "at 12° from [1−11]": 31}, "hole_density_of_states_mass_mₑ": 15, "effective_density_of_valence_states_at_300_K_per_cm3": 1.5e+21, "distance_to_the_next_valence_band_of_its_spin_eV": 0.0}, "ground_state": {"method": "r²SCAN+U", "program": "our DFT code", "energy_above_hull_meV_per_atom": 0, "magnetic_order": "antiferromagnetic"}, "repeats": [{"of": "a calculation of effective masses", "report": ["Carrier masses, on the structure that our DFT code relaxed, by BoltzTraP2 on VASP's bands in r²SCAN+U without spin–orbit coupling, whose gap is 3.68 eV. They are averaged over the carriers in all of a band edge's valleys at 300 K, with one relaxation time.", "Electrons: 5.45 mₑ at 2° from b, 73 at 20° from [1−11] and 110 at 14° from the normal to the bc plane, with a harmonic mean of 14.5. Their density-of-states mass, with all bands and valleys, is 17.6 mₑ. At the edge's own wavevector, the next band of its spin lies 0.10 eV higher. Among the states within 0.1 eV of the edge, that vertical distance falls to about 0.01 eV.", "Holes: 33.5 mₑ at 5° from b, 49.2 at 3° from the normal to the bc plane and 100 at 18° from the normal to the ab plane, with a harmonic mean of 49.8. Their density-of-states mass, with all bands and valleys, is 21.5 mₑ. At the edge's own wavevector, the next band of its spin lies 0.17 eV lower. Among the states within 0.1 eV of the edge, that vertical distance falls to about 0.03 eV.", "A mass over 50 mₑ is only rough, and the interpolation's noise can make it far too light.", "The magnetic cell is twice as large as the crystal's primitive cell. That folds the bands, so the next band can be the same one, brought from another wavevector.", "Each run chooses its own uniform k-mesh, which here has 224 points, so part of any difference from another run may be the mesh's.", "These masses can depend strongly on the U, and with the same U two codes differed by a quarter in one of our tests. Real carriers in such a crystal may hop as small polarons, which are left out.", "VASP can't search for the lowest filling of the d orbitals, so it was started from the one that our DFT code found, and kept that."], "run_times": {"this_calculation": ["Our DFT code, r²SCAN+U single point, 3 runs (24 atoms, spin-polarised): from 9 s (48 k-points) to 47 s (192 k-points) on 16 vCPUs (Intel Xeon), summing to 66 s.", "Our DFT code, r²SCAN+U single point, 2 runs (24 atoms, 24 k-points, spin-polarised, light settings): 12 to 13 s each on 4 vCPUs (Intel Xeon).", "Our DFT code, r²SCAN+U search for the lowest filling of the orbitals, 2 runs (24 atoms, 18 k-points, spin-polarised, light settings): 11 to 80 s each on 4 vCPUs (Intel Xeon).", "BoltzTraP2, band interpolation and Boltzmann transport (24 atoms, 20 bands, 379 irreducible k-points): 10 s on 4 vCPUs (AMD EPYC)."]}}], "notes_on_the_results": {"notes": ["Electrons: 6.12 mₑ along b, 100 at 10° from [1−11] and 140 along [10−1], with a harmonic mean of 16.6. Their density-of-states mass, with all bands and valleys, is 20.8 mₑ. At the edge's own wavevector, the next band of its spin lies 0.08 eV higher. Among the states within 0.1 eV of the edge, that vertical distance falls to zero.", "The magnetic cell is twice as large as the crystal's primitive cell. That folds the bands, so the next band can be the same one, brought from another wavevector."], "on_the_method": {"known_error": "We have no test on magnets or on bands as narrow as its electrons' and holes', whose masses depend strongly on the functional and the U, and whose real carriers often hop as small polarons."}}, "run_times": {"this_property": ["Our DFT code, r²SCAN+U single point with band energies, 5 runs (24 atoms, 192 k-points, spin-polarised): from 22 s (bands at 14 k-points) to 2.1 min (bands at 320 k-points) on 16 vCPUs, summing to 4.6 min.", "BoltzTraP2, band interpolation and Boltzmann transport (24 atoms, 20 bands, 398 irreducible k-points): 14 s on 4 vCPUs (AMD EPYC).", "Together these used 75 vCPU-minutes."]}}